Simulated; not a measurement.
{"series": "Capture at the levels of F_O–Sn_Ga in β-Ga₂O₃", "what_changes": "the charge", "about": "These values are gathered from the members' own records, and the series may have further members that aren't given here. A pair of members is compared in the methods that have both. The methods disagree on it if two put it in opposite orders, each by more than any stated margin, and it's otherwise too close to tell if one is within that margin. Signs are counted likewise. A percentage is null where the mean size is within the margin. Agreement between methods doesn't show that they're right.", "quantities": [{"quantity": "the level above the valence band, in eV", "methods_and_checks": ["DFT, in supercells of 120 to 224 sites, with the screened hybrid HSE06, r²SCAN with 1/ε∞ of exact exchange (DD-r²SCAN), the middle-range hybrid HISS and plain r²SCAN. Each has its own band edges and its own curves, along the line between the two charges' minima. A small v is a vacancy. HSE06's levels passed their lab check, missing 55 measured ones, mostly in Si, Ge and GaN, by 0.13 eV on average (10% of the gap), while HISS's and r²SCAN's failed it. HSE06's differences within a host missed by 0.14 eV, nearly their own mean size, its only three in oxides were about 0.4 eV too shallow, and no gate oxide or silicon nitride was checked."], "members": [{"member": "(+2/+1)", "note": "It lies on site 1 of O's 3 kinds (3 Ga at a mean 1.91 Å in the crystal) and site 2 of Ga's 2 kinds (6 O at a mean 2.00 Å in the crystal). +1 is never the stable charge. Its own record has further notes. It's outside the gap in r²SCAN.", "HSE06": 4.04, "DD-r²SCAN": 4.84, "HISS": 4.88, "r²SCAN": 3.11}, {"member": "(+1/0)", "note": "It lies on site 1 of O's 3 kinds (3 Ga at a mean 1.91 Å in the crystal) and site 2 of Ga's 2 kinds (6 O at a mean 2.00 Å in the crystal). +1 is never the stable charge. Its own record has further notes.", "HSE06": 3.56, "DD-r²SCAN": 4.34, "HISS": 4.28, "r²SCAN": 2.71}], "agreement": {"margin": 0.03, "all methods": {"on_each_member's_sign": {"disagree": 0}, "on_each_pair's_order": {"disagree": 0}}, "DD-r²SCAN against HSE06": {"on_each_member's_sign": {"disagree": 0}, "on_each_pair's_order": {"disagree": 0}, "mean_difference": 0.79, "mean_absolute_difference_as_percent_of_the_mean_size": 20.8, "mean_absolute_difference_in_changes_between_members_as_percent_of_their_mean_size": 4.2}, "HISS against HSE06": {"on_each_member's_sign": {"disagree": 0}, "on_each_pair's_order": {"disagree": 0}, "mean_difference": 0.78, "mean_absolute_difference_as_percent_of_the_mean_size": 20.5, "mean_absolute_difference_in_changes_between_members_as_percent_of_their_mean_size": 25.0}, "r²SCAN against HSE06": {"on_each_member's_sign": {"disagree": 0}, "on_each_pair's_order": {"disagree": 0}, "mean_difference": -0.89, "mean_absolute_difference_as_percent_of_the_mean_size": 23.4, "mean_absolute_difference_in_changes_between_members_as_percent_of_their_mean_size": 16.7}}}, {"quantity": "the mean of the two charges' relaxation energies, in eV", "methods_and_checks": ["DFT, in supercells of 120 to 224 sites, with the screened hybrid HSE06, r²SCAN with 1/ε∞ of exact exchange (DD-r²SCAN), the middle-range hybrid HISS and plain r²SCAN. Each has its own band edges and its own curves, along the line between the two charges' minima. A small v is a vacancy. These missed their lab check: 20 in HSE06, mostly in GaN, were too large by 0.17 eV on average (53% of their mean), as an offset and not a factor, though changes within a host were good to 28%."], "members": [{"member": "(+2/+1)", "note": "It lies on site 1 of O's 3 kinds (3 Ga at a mean 1.91 Å in the crystal) and site 2 of Ga's 2 kinds (6 O at a mean 2.00 Å in the crystal). +1 is never the stable charge. Its own record has further notes. HSE06's, DD-r²SCAN's and HISS's rest on an extended curve."}, {"member": "(+1/0)", "note": "It lies on site 1 of O's 3 kinds (3 Ga at a mean 1.91 Å in the crystal) and site 2 of Ga's 2 kinds (6 O at a mean 2.00 Å in the crystal). +1 is never the stable charge. Its own record has further notes. HSE06's and r²SCAN's rest on an extended curve.", "HSE06": 1.21, "DD-r²SCAN": 1.31, "HISS": 1.39}]}, {"quantity": "the classical barrier to capturing an electron, in eV, where the level is in the gap and the curves give one under 2.5", "methods_and_checks": ["DFT, in supercells of 120 to 224 sites, with the screened hybrid HSE06, r²SCAN with 1/ε∞ of exact exchange (DD-r²SCAN), the middle-range hybrid HISS and plain r²SCAN. Each has its own band edges and its own curves, along the line between the two charges' minima. A small v is a vacancy. These missed their lab check: half of 16 in HSE06 were 0.12 to 2.3 eV where the measured activation energy is under 0.09, so a high one doesn't show that the real capture is slow."], "members": [{"member": "(+2/+1)", "note": "It lies on site 1 of O's 3 kinds (3 Ga at a mean 1.91 Å in the crystal) and site 2 of Ga's 2 kinds (6 O at a mean 2.00 Å in the crystal). +1 is never the stable charge. Its own record has further notes. HSE06's, DD-r²SCAN's and HISS's rest on an extended curve."}, {"member": "(+1/0)", "note": "It lies on site 1 of O's 3 kinds (3 Ga at a mean 1.91 Å in the crystal) and site 2 of Ga's 2 kinds (6 O at a mean 2.00 Å in the crystal). +1 is never the stable charge. Its own record has further notes. HSE06's, DD-r²SCAN's and r²SCAN's rest on an extended curve.", "HSE06": 0.05, "DD-r²SCAN": 0.0, "HISS": 0.01}]}, {"quantity": "the classical barrier to capturing a hole, in eV, where the level is in the gap and the curves give one under 2.5", "methods_and_checks": ["DFT, in supercells of 120 to 224 sites, with the screened hybrid HSE06, r²SCAN with 1/ε∞ of exact exchange (DD-r²SCAN), the middle-range hybrid HISS and plain r²SCAN. Each has its own band edges and its own curves, along the line between the two charges' minima. A small v is a vacancy. These missed their lab check: half of 16 in HSE06 were 0.12 to 2.3 eV where the measured activation energy is under 0.09, so a high one doesn't show that the real capture is slow."], "members": [{"member": "(+2/+1)", "note": "It lies on site 1 of O's 3 kinds (3 Ga at a mean 1.91 Å in the crystal) and site 2 of Ga's 2 kinds (6 O at a mean 2.00 Å in the crystal). +1 is never the stable charge. Its own record has further notes."}, {"member": "(+1/0)", "note": "It lies on site 1 of O's 3 kinds (3 Ga at a mean 1.91 Å in the crystal) and site 2 of Ga's 2 kinds (6 O at a mean 2.00 Å in the crystal). +1 is never the stable charge. Its own record has further notes."}]}]}